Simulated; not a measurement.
{"formula": "LiClO4·3H2O", "space_group": "P6_3mc", "property": "infrared spectrum", "method": {"name": "r²SCAN+rVV10, from the harmonic vibrations at Γ and the Born charges, with the response to a field in r²SCAN", "program": "dft", "known_error": "In our tests of r²SCAN on 200 measured infrared and Raman lines of 41 crystals, half of the frequencies were within 1.6% and nine in ten within 7%, soft ones worst, but no intensity was compared with a measurement."}, "notes": ["By symmetry, the optical modes are 15E2, seen in Raman spectra alone; 9A1 + 14E1, seen in both Raman and infrared spectra; and 5A2 + 10B1 + 5B2, seen in neither.", "Only a few kinds of bond are examined in naming a mode's motion, so it may also stretch others.", "The lines are at their harmonic, transverse frequencies. Stability away from Γ wasn't calculated. Intensities are areas, averaged over directions and for a mole of the formula as it's written. A relative one has the largest as 100, and is null where symmetry forbids the line. Brackets give the direction of the field that is absorbed. Only the main shares of the kinetic energy are given.", "Harmonic stretches of bonds to H lie several per cent above the real ones.", "The remaining notes are on the crystal's structure and ground state.", "The gap in r²SCAN+rVV10 is typically 20 to 30% too narrow, by our tests."], "values": {"infrared_active_lines": 23, "strongest_line_cm-1": 3717, "its_intensity_km_per_mol": 2902, "total_intensity_km_per_mol": 8927, "highest_polar_longitudinal_frequency_cm-1": 3753, "lines": [{"frequency_cm-1": 75, "symmetry": "A1 (∥ c)", "relative_intensity": 0, "raman_active": true, "kinetic_energy": "O 75%"}, {"frequency_cm-1": 82, "symmetry": "A2", "relative_intensity": null, "raman_active": false, "kinetic_energy": "O 94%", "motion": "shifts H₂O groups"}, {"frequency_cm-1": 90, "symmetry": "B1", "relative_intensity": null, "raman_active": false, "kinetic_energy": "O 65%, Cl 35%", "motion": "shifts ClO₄ groups"}, {"frequency_cm-1": 90, "symmetry": "E2", "relative_intensity": null, "raman_active": true, "kinetic_energy": "O 98%", "motion": "turns ClO₄ groups"}, {"frequency_cm-1": 105, "symmetry": "E2", "relative_intensity": null, "raman_active": true, "kinetic_energy": "O 64%, Cl 34%", "motion": "shifts ClO₄ groups"}, {"frequency_cm-1": 107, "symmetry": "B2", "relative_intensity": null, "raman_active": false, "kinetic_energy": "O 96%", "motion": "turns ClO₄ groups"}, {"frequency_cm-1": 114, "symmetry": "E1 (⊥ c)", "relative_intensity": 0, "raman_active": true, "kinetic_energy": "O 97%", "motion": "turns ClO₄ groups"}, {"frequency_cm-1": 150, "symmetry": "E1 (⊥ c)", "relative_intensity": 3, "raman_active": true, "kinetic_energy": "O 77%", "motion": "shifts H₂O groups"}, {"frequency_cm-1": 162, "symmetry": "A2", "relative_intensity": null, "raman_active": false, "kinetic_energy": "O 83%, H 17%"}, {"frequency_cm-1": 168, "symmetry": "E1 (⊥ c)", "relative_intensity": 2, "raman_active": true, "kinetic_energy": "O 85%", "motion": "shifts H₂O groups"}, {"frequency_cm-1": 185, "symmetry": "E2", "relative_intensity": null, "raman_active": true, "kinetic_energy": "O 75%, H 16%", "motion": "shifts H₂O groups"}, {"frequency_cm-1": 187, "symmetry": "B2", "relative_intensity": null, "raman_active": false, "kinetic_energy": "O 73%, H 27%", "motion": "shifts H₂O groups"}, {"frequency_cm-1": 193, "symmetry": "E2", "relative_intensity": null, "raman_active": true, "kinetic_energy": "O 81%, H 16%", "motion": "shifts H₂O groups"}, {"frequency_cm-1": 209, "symmetry": "E1 (⊥ c)", "relative_intensity": 5, "raman_active": true, "kinetic_energy": "O 66%, H 26%", "motion": "shifts H₂O groups"}, {"frequency_cm-1": 243, "symmetry": "E2", "relative_intensity": null, "raman_active": true, "kinetic_energy": "O 86%", "motion": "shifts H₂O groups"}, {"frequency_cm-1": 243, "symmetry": "B1", "relative_intensity": null, "raman_active": false, "kinetic_energy": "O 94%", "motion": "shifts H₂O groups"}, {"frequency_cm-1": 289, "symmetry": "B1", "relative_intensity": null, "raman_active": false, "kinetic_energy": "O 88%", "motion": "shifts H₂O groups"}, {"frequency_cm-1": 302, "symmetry": "E2", "relative_intensity": null, "raman_active": true, "kinetic_energy": "Li 80%"}, {"frequency_cm-1": 316, "symmetry": "A1 (∥ c)", "relative_intensity": 0, "raman_active": true, "kinetic_energy": "O 89%", "motion": "shifts H₂O groups"}, {"frequency_cm-1": 334, "symmetry": "A1 (∥ c)", "relative_intensity": 4, "raman_active": true, "kinetic_energy": "Li 86%"}, {"frequency_cm-1": 370, "symmetry": "E1 (⊥ c)", "relative_intensity": 0, "raman_active": true, "kinetic_energy": "Li 44%, O 30%, H 27%"}, {"frequency_cm-1": 386, "symmetry": "B2", "relative_intensity": null, "raman_active": false, "kinetic_energy": "H 84%, O 16%", "motion": "turns H₂O groups"}, {"frequency_cm-1": 392, "symmetry": "A2", "relative_intensity": null, "raman_active": false, "kinetic_energy": "H 84%, O 16%", "motion": "turns H₂O groups"}, {"frequency_cm-1": 437, "symmetry": "E1 (⊥ c)", "relative_intensity": 0, "raman_active": true, "kinetic_energy": "H 74%, O 25%", "motion": "turns H₂O groups"}, {"frequency_cm-1": 442, "symmetry": "B2", "relative_intensity": null, "raman_active": false, "kinetic_energy": "H 92%", "motion": "turns H₂O groups"}, {"frequency_cm-1": 447, "symmetry": "E2", "relative_intensity": null, "raman_active": true, "kinetic_energy": "H 87%", "motion": "turns H₂O groups"}, {"frequency_cm-1": 466, "symmetry": "E2", "relative_intensity": null, "raman_active": true, "kinetic_energy": "O 94%", "motion": "bends ClO₄ groups"}, {"frequency_cm-1": 466, "symmetry": "A1 (∥ c)", "relative_intensity": 52, "raman_active": true, "kinetic_energy": "H 89%", "motion": "turns H₂O groups"}, {"frequency_cm-1": 469, "symmetry": "E1 (⊥ c)", "relative_intensity": 0, "raman_active": true, "kinetic_energy": "O 77%, H 22%", "motion": "bends ClO₄ groups"}, {"frequency_cm-1": 512, "symmetry": "E2", "relative_intensity": null, "raman_active": true, "kinetic_energy": "H 75%, O 23%", "motion": "turns H₂O groups"}, {"frequency_cm-1": 517, "symmetry": "B1", "relative_intensity": null, "raman_active": false, "kinetic_energy": "Li 97%"}, {"frequency_cm-1": 569, "symmetry": "E1 (⊥ c)", "relative_intensity": 41, "raman_active": true, "kinetic_energy": "H 38%, O 29%, Li 24%"}, {"frequency_cm-1": 593, "symmetry": "B1", "relative_intensity": null, "raman_active": false, "kinetic_energy": "O 62%, Cl 21%, H 17%", "motion": "bends ClO₄ groups"}, {"frequency_cm-1": 614, "symmetry": "A1 (∥ c)", "relative_intensity": 0, "raman_active": true, "kinetic_energy": "O 78%, Cl 21%", "motion": "bends ClO₄ groups"}, {"frequency_cm-1": 626, "symmetry": "E2", "relative_intensity": null, "raman_active": true, "kinetic_energy": "O 73%, Cl 16%", "motion": "bends ClO₄ groups"}, {"frequency_cm-1": 633, "symmetry": "A2", "relative_intensity": null, "raman_active": false, "kinetic_energy": "H 100%", "motion": "turns H₂O groups"}, {"frequency_cm-1": 642, "symmetry": "E1 (⊥ c)", "relative_intensity": 3, "raman_active": true, "kinetic_energy": "O 64%, H 19%", "motion": "bends ClO₄ groups"}, {"frequency_cm-1": 676, "symmetry": "E1 (⊥ c)", "relative_intensity": 0, "raman_active": true, "kinetic_energy": "H 92%", "motion": "turns H₂O groups"}, {"frequency_cm-1": 681, "symmetry": "E2", "relative_intensity": null, "raman_active": true, "kinetic_energy": "H 83%", "motion": "turns H₂O groups"}, {"frequency_cm-1": 693, "symmetry": "B1", "relative_intensity": null, "raman_active": false, "kinetic_energy": "H 75%, O 24%", "motion": "turns H₂O groups"}, {"frequency_cm-1": 941, "symmetry": "B1", "relative_intensity": null, "raman_active": false, "kinetic_energy": "O 100%", "motion": "stretches Cl–O symmetrically"}, {"frequency_cm-1": 943, "symmetry": "A1 (∥ c)", "relative_intensity": 0, "raman_active": true, "kinetic_energy": "O 100%", "motion": "stretches Cl–O symmetrically"}, {"frequency_cm-1": 1068, "symmetry": "E1 (⊥ c)", "relative_intensity": 47, "raman_active": true, "kinetic_energy": "O 55%, Cl 44%", "motion": "stretches Cl–O antisymmetrically"}, {"frequency_cm-1": 1110, "symmetry": "E2", "relative_intensity": null, "raman_active": true, "kinetic_energy": "O 55%, Cl 45%", "motion": "stretches Cl–O antisymmetrically"}, {"frequency_cm-1": 1115, "symmetry": "A1 (∥ c)", "relative_intensity": 18, "raman_active": true, "kinetic_energy": "O 57%, Cl 42%", "motion": "stretches Cl–O antisymmetrically"}, {"frequency_cm-1": 1142, "symmetry": "B1", "relative_intensity": null, "raman_active": false, "kinetic_energy": "O 55%, Cl 43%", "motion": "stretches Cl–O antisymmetrically"}, {"frequency_cm-1": 1618, "symmetry": "E1 (⊥ c)", "relative_intensity": 13, "raman_active": true, "kinetic_energy": "H 93%", "motion": "bends H₂O groups"}, {"frequency_cm-1": 1623, "symmetry": "E2", "relative_intensity": null, "raman_active": true, "kinetic_energy": "H 93%", "motion": "bends H₂O groups"}, {"frequency_cm-1": 1651, "symmetry": "A1 (∥ c)", "relative_intensity": 0, "raman_active": true, "kinetic_energy": "H 93%", "motion": "bends H₂O groups"}, {"frequency_cm-1": 1703, "symmetry": "B1", "relative_intensity": null, "raman_active": false, "kinetic_energy": "H 93%", "motion": "bends H₂O groups"}, {"frequency_cm-1": 3654, "symmetry": "E2", "relative_intensity": null, "raman_active": true, "kinetic_energy": "H 96%", "motion": "stretches O–H symmetrically"}, {"frequency_cm-1": 3663, "symmetry": "E1 (⊥ c)", "relative_intensity": 17, "raman_active": true, "kinetic_energy": "H 96%", "motion": "stretches O–H symmetrically"}, {"frequency_cm-1": 3672, "symmetry": "B1", "relative_intensity": null, "raman_active": false, "kinetic_energy": "H 96%", "motion": "stretches O–H symmetrically"}, {"frequency_cm-1": 3692, "symmetry": "A1 (∥ c)", "relative_intensity": 0, "raman_active": true, "kinetic_energy": "H 96%", "motion": "stretches O–H symmetrically"}, {"frequency_cm-1": 3710, "symmetry": "A2", "relative_intensity": null, "raman_active": false, "kinetic_energy": "H 93%", "motion": "stretches O–H antisymmetrically"}, {"frequency_cm-1": 3711, "symmetry": "B2", "relative_intensity": null, "raman_active": false, "kinetic_energy": "H 93%", "motion": "stretches O–H antisymmetrically"}, {"frequency_cm-1": 3717, "symmetry": "E1 (⊥ c)", "relative_intensity": 100, "raman_active": true, "kinetic_energy": "H 93%", "motion": "stretches O–H antisymmetrically"}, {"frequency_cm-1": 3723, "symmetry": "E2", "relative_intensity": null, "raman_active": true, "kinetic_energy": "H 93%", "motion": "stretches O–H antisymmetrically"}]}, "structure": {"cell": {"a": 7.566, "c": 5.254}, "sites": [["Li", "2a", 0, 0, 0], ["H", "12d", 0.0653, 0.3345, 0.2561], ["Cl", "2b", "1/3", "2/3", 0.7268], ["O", "2b", "1/3", "2/3", 0.4525], ["O", "6c", 0.1227, 0.8773, 0.2499], ["O", "6c", 0.4375, 0.5625, 0.8218]], "relaxed_in": "r²SCAN+rVV10", "starting_structure": "a measured one from the Crystallography Open Database"}, "ground_state": {"method": "r²SCAN+rVV10", "program": "dft", "energy_above_hull_meV_per_atom": 9, "magnetic_order": "none"}, "notes_on_the_results": {"notes": ["The Born charges, as means over directions and each element's atoms, are 1.05 for Li, 0.53 for H, 3.49 for Cl and −1.10 for O. A line's dipole needn't follow from the mean Born charges, since their principal values run from −2.17 to −0.73 for O.", "The remaining notes are on the crystal's structure and ground state.", "Its volume ends 7% smaller than in the measured structure from which it began. The calculation leaves out thermal and zero-point expansion."]}, "run_times": {"this_property": ["r²SCAN+rVV10 finite-difference Γ-point phonons with their ground state (30 atoms, 45 k-points): 76 s on 16 vCPUs (AMD EPYC).", "r²SCAN DFPT permittivity and Born charges with their ground state (30 atoms, 45 k-points, further k-points of its own for the field's response): 9 s on 16 vCPUs (AMD EPYC).", "Together these used 23 vCPU-minutes."]}}